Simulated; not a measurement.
{"formula": "Ag2BeSnSe4", "space_group": "I-42m", "property": "point defect", "of": {"defect": "N on Se's site"}, "method": {"name": "r²SCAN+rVV10 supercell at one k-point, searched from several starting structures in PBEsol, corrected for its size, and set against HSE06's band edges", "program": "VASP 6.6.1, with our DFT code for the band edges and the permittivity, and pydefect 0.10.1 for the correction", "known_error": "Twenty-four acceptors' levels were 0.26 eV from measured ones on average, and mostly too deep; formation energies were 0.5 eV off for Schottky and Frenkel pairs, nearly all in halides, and a like calculation of neutral oxygen vacancies was 0.8 eV off."}, "notes": ["Charges from +1 to −1 were calculated, in a supercell of 48 atoms whose images lie 10.8 Å apart. There, at one mean-value k-point, away from Γ, VASP relaxed eight defect structures with PBEsol, and then, with r²SCAN+rVV10, the best at each charge that the defect held. A relaxation stops, often at its first step in the second functional, once it is predicted to gain under 4 meV more in the first or 8 meV in the second, and that gain is counted. One that runs out of steps may have up to 50 meV left. The size correction (after Kumagai and Oba) uses a static permittivity of 9.5 to 12.0 by axis, from our DFT code's perturbation theory with r²SCAN. That functional gives this crystal a direct gap of only 0.19 eV, so the permittivity is a rough one, from a coarse k-mesh that avoids the points of high symmetry.", "Only the nearest neighbours are listed, so longer bonds may be left out.", "The remaining notes are on the crystal's structure and ground state.", "The ground state's two gaps alone don't show whether spin–orbit coupling has inverted the bands.", "r²SCAN+rVV10 puts Cu's and Ag's filled d levels too high, so such a compound's gap is typically 0.6 to 1.1 eV too narrow, and can close."], "caution": "Some of these results are doubtful; see the notes after them.", "values": {"host_band_gap_eV": 0.72, "stable_charges": [0, -1], "transition_levels": [{"charges": "0/-1", "above_valence_band_eV": 0.05, "below_conduction_band_eV": 0.67, "kind": "shallow acceptor"}], "formation_energy_with_fermi_level_at_valence_band_top_eV": {"0": 3.11, "-1": 3.16}, "formation_energy_with_fermi_level_in_mid_gap_eV": 2.8, "growth_for_these_energies": {"favours_the_defect": "most", "chemical_potentials_from_elements_at_0_K_eV": {"N": -1.03, "Se": -0.19}, "in_equilibrium_with": ["the phases into which the crystal would decompose, in its place", "N₂ gas at 1000 K and 1 bar", "solid SnSe₂ from the Materials Project", "solid Ag₈SnSe₆ from the Materials Project", "solid AgSnSe₂ from the Materials Project"]}}, "structure": {"cell": {"a": 5.52, "c": 12.643}, "sites": [["Ag", "4d", 0, 0.5, 0.25], ["Be", "2a", 0, 0, 0], ["Sn", "2b", 0, 0, 0.5], ["Se", "8i", 0.2254, 0.2254, 0.1116]], "relaxed_in": "r²SCAN+rVV10", "starting_structure": "a calculated one, made by putting other elements into a structure from the Materials Project or the Crystallography Open Database and relaxing it with the learned potential PET-OMat"}, "ground_state": {"method": "r²SCAN+rVV10", "program": "our DFT code", "energy_above_hull_meV_per_atom": 54, "magnetic_order": "none"}, "notes_on_the_results": {"notes": ["Aligned by the mean electrostatic potential, HSE06's valence-band top lies 0.35 eV below r²SCAN+rVV10's, and its conduction-band bottom 0.22 eV above r²SCAN+rVV10's, whose gap is 0.15 eV with the supercell's settings. These values leave out spin–orbit coupling, which narrows the ground state's gap by 0.06 eV. Unless it is said below, a deep level stays put while those edges move, so its depth changes by that edge's shift.", "The level (0/−1) is shallow: no deeper state of its hole was found by a search that began in PBEsol, and a hydrogen-like model with a calculated band mass of 0.46 free-electron masses binds it by roughly 0.05 eV.", "At a charge of −1, it has 1 Be at 1.60 Å, 1 Sn at 2.02 Å and 2 Ag at 2.25 Å, where Se had 1 Be at 2.26 Å, 1 Sn at 2.57 Å and 2 Ag at 2.63 Å, and lies 0.3 Å off the site.", "These energies put the crystal 54 meV per atom above its competing phases of other formulas, so it is taken as level with them, which narrows the chemical potentials' range or fixes them.", "N₂ is taken as no richer than at 1000 K and 1 bar, and all else is at 0 K. No growth is in equilibrium with so unstable a crystal. Its own atoms' chemical potentials are on average 0.05 eV higher than those that are used, and one element's may be many times that, which would shift the formation energies, but not the levels."]}, "run_times": {"this_property": ["Our DFT code, r²SCAN single point, 2 runs (8 atoms): 7 s (75 k-points) and 14 s (200 k-points) on 4 vCPUs (AMD EPYC).", "Our DFT code, r²SCAN single point with band energies, 3 runs (8 atoms, 147 k-points): from 9 s (bands at 3 k-points) to 18 s (bands at 70 k-points) on 4 vCPUs (AMD EPYC), summing to 37 s.", "Our DFT code, HSE06 single point with band energies, 2 runs (8 atoms, 75 k-points): 51 s (bands at 1 k-point) and 80 s (bands at 3 k-points) on 16 vCPUs (AMD EPYC).", "Our DFT code, HSE06 single point (8 atoms, 75 k-points): 19 s on 16 vCPUs (AMD EPYC).", "Our DFT code, r²SCAN single point with band energies (8 atoms, 147 k-points, bands at 4 k-points): 10 s on 4 vCPUs (Intel Xeon 6975P-C).", "Our DFT code, r²SCAN DFPT permittivity and Born charges with their ground state (8 atoms, 75 k-points): 32 min on 4 vCPUs (Intel Xeon Platinum 8124M).", "Our DFT code, r²SCAN DFPT Γ-point phonons with their ground state (8 atoms, 75 k-points): 54 min on 4 vCPUs (Intel Xeon 6975P-C).", "pydefect, finite-size charge corrections, 7 runs: 2 to 3 s each on 4 vCPUs (AMD EPYC), summing to 15 s.", "Its runs, timed or not, include those on the perfect crystal, and any on an element, but not those behind its hull of competing phases."]}}